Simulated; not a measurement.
{"material": "amorphous In₆₂Sn₂₄W₁₄ oxide", "nominal_atomic_percent": {"In": 21.91, "O": 64.66, "Sn": 8.48, "W": 4.95}, "how_its_cells_were_made": "The learned potential PET-MAD-S 1.6 cooled 6 melts of about 100 atoms (starting temperature 3500 to 4400 K) at 78 to 240 K/ps, with its pressure corrected to DFT's, to 45% of their starting temperature, and then to 300 K in a few ps. VASP, in r²SCAN+rVV10 without spin, then relaxed each glass's atoms and volume at 0 K. Springs kept the hot anions from pairing. So fast a quench leaves more disorder than a real glass has, and the composition may really crystallise or unmix.", "cell": "Number 5 of 6. One cell's values scatter about the glass's.", "atoms_in_the_cell": {"In": 22, "O": 64, "Sn": 8, "W": 5}, "structure": {"method": "A learned potential's quench, last relaxed in r²SCAN+rVV10 by our DFT code.", "cubic_cell_side_angstrom": 11.0, "positions_angstrom": {"In": [[6.5, 6.11, 8.84], [2.76, 8.69, 2.78], [4.95, 4.03, 10.7], [1.57, 2.11, 5.96], [1.26, 0.32, 3.21], [5.19, 0.45, 1.61], [10.91, 0.84, 9.46], [8.92, 5.73, 3.96], [8.67, 0.94, 0.84], [4.74, 8.49, 10.49], [0.75, 7.91, 5.3], [6.86, 3.05, 2.57], [2.47, 6.33, 0.62], [8.71, 8.35, 5.75], [3.04, 6.8, 8.2], [2.09, 3.05, 1.09], [9.9, 0.68, 6.47], [1.4, 3.8, 8.83], [0.48, 9.07, 0.34], [10.17, 6.31, 1.12], [7.71, 0.28, 4.26], [5.84, 6.41, 1.66]], "O": [[2.42, 6.96, 4.42], [1.4, 9.49, 4.15], [6.49, 8.58, 1.19], [6.08, 10.4, 5.3], [4.52, 10.57, 10.8], [4.24, 4.75, 5.35], [9.29, 10.23, 5.14], [1.67, 1.97, 10.13], [8.83, 4.95, 0.19], [2.61, 3.31, 7.24], [9.32, 2.3, 10.31], [3.28, 0.49, 8.15], [3.66, 10.1, 6.05], [4.18, 8.94, 8.3], [8.11, 1.59, 5.8], [9.29, 10.75, 8.28], [2.86, 7.64, 10.06], [7.56, 10.51, 10.37], [2.04, 8.24, 7.03], [10.32, 7.74, 6.99], [5.26, 7.22, 6.39], [8.81, 2.2, 2.78], [4.19, 10.37, 3.08], [8.15, 10.49, 2.32], [8.67, 3.25, 7.9], [1.82, 10.2, 1.49], [6.35, 4.52, 6.83], [9.31, 8.37, 9.58], [4.48, 5.31, 8.3], [5.42, 6.52, 3.74], [0.19, 1.96, 7.67], [7.93, 6.59, 2.26], [0.66, 2.12, 2.17], [5.96, 1.36, 3.5], [1.31, 10.0, 9.18], [5.08, 1.98, 6.14], [9.57, 8.38, 1.39], [10.95, 1.44, 4.69], [1.2, 3.84, 4.67], [7.45, 8.58, 3.92], [10.34, 10.87, 0.16], [6.89, 4.09, 9.68], [2.63, 4.48, 10.57], [4.01, 7.58, 1.53], [5.6, 4.35, 1.65], [5.36, 6.21, 10.64], [1.26, 5.76, 7.9], [1.11, 10.78, 6.55], [2.73, 1.42, 4.36], [10.0, 7.44, 4.3], [10.55, 4.53, 9.36], [8.56, 5.83, 8.59], [1.1, 7.41, 1.73], [7.61, 6.45, 5.59], [0.22, 7.01, 10.4], [9.56, 4.09, 5.13], [6.73, 1.71, 0.91], [10.36, 4.88, 2.63], [3.91, 2.06, 0.78], [2.72, 4.75, 2.21], [6.58, 8.22, 9.35], [6.98, 4.34, 4.33], [4.64, 2.63, 9.18], [7.37, 9.2, 7.23]], "Sn": [[5.38, 9.24, 6.74], [2.61, 5.07, 4.13], [4.49, 0.57, 4.79], [7.93, 3.49, 6.09], [4.58, 3.47, 7.29], [10.48, 6.55, 8.59], [3.56, 1.13, 9.98], [10.52, 3.09, 3.56]], "W": [[8.74, 3.93, 9.67], [8.08, 9.48, 9.06], [7.95, 8.63, 2.22], [5.85, 5.86, 5.29], [2.28, 10.0, 7.61]]}}, "density": {"method": "The volume that VASP's r²SCAN+rVV10 gave after the learned potential's quench.", "known_error": "It was 4% from the measured density (root mean square) in 45 oxide glasses and dense films.", "g_per_cm3": 6.76}, "thermal_conductivity": {"method": "Calculated by the harmonic theory of Allen and Feldman, in r²SCAN+rVV10 without spin, by our plane-wave PAW DFT code. That relaxed the cell's atoms again at its volume, to 0.003 eV/Å, and found its force constants by perturbation theory, at 500 eV and Γ. They were interpolated to 4×4×4 wavevectors, with the long-ranged forces of the Born charges. A mode's diffusivity sums its couplings to the others by the heat flux, and we gave that sum's delta function a Gaussian's standard deviation of 1 meV, which is four spacings of the lower half of the modes. The modes have Bose–Einstein statistics, and the structure is frozen at every temperature. Anharmonicity, the long free paths of sound waves, any electrons' heat and a film's interfaces are left out.", "known_error": "It usually reads low, and it failed its check on films. For about 55 bulk oxide glasses at room temperature, it gave a median 0.8 of the measured value, and 0.65 to 1.1 for eight in ten. About a quarter of those were measured as diffusivities, which we multiplied by our own heat capacities. For 19 oxide and nitride films the median was 0.8 too, but that range was 0.5 to 1.6, and it predicted the changes between one laboratory's films no better than assuming none. In–Zn and In–Ga–Zn oxides read 0.45 to 0.75, and no oxide of Hf or Zr could be checked. Other temperatures are nearly unchecked, and the cold values can be much lower still, as Si₃N₄'s was at 100 K.", "at_300_k_w_per_m_k": 0.703, "along_x_y_and_z_at_300_k_w_per_m_k": [0.672, 0.749, 0.687], "by_temperature_w_per_m_k": {"100 K": 0.404, "150 K": 0.523, "200 K": 0.605, "250 K": 0.663, "300 K": 0.703, "400 K": 0.752, "500 K": 0.78, "600 K": 0.796}}, "dielectric_response": {"method": "Perturbation theory in r²SCAN+rVV10 by our DFT code, on a shifted 2×2×2 mesh, with the ions' part from the harmonic modes at Γ. One soft mode can dominate that part in a cell.", "known_error": "These weren't themselves checked against measurements. In 356 oxide cells both constants were a median 2% above those of a method in VASP, whose static constant erred by about 25% against measured oxides. That one was 1.6 to 1.8 times too high for five of nine films with much La or Zr, and only 0.4 to 0.6 of the four highest measured constants, those of Nb₂O₅, SrTa₂O₆, LaLuO₃ and a bismuth borate.", "electronic_dielectric_constant": 4.37, "static_dielectric_constant": 15.8, "mean_born_charges_e": {"In": 3.41, "O": -2.15, "Sn": 4.07, "W": 6.01}}, "notes_on_the_results": {"remarks": ["1 of the 6 melts showed Bragg peaks at first, and ended amorphous only when cooled again, faster."]}, "run_times": ["r²SCAN+rVV10 relaxation, perturbation theory with a field and Allen–Feldman sums in our DFT code (99 atoms): 594 s on 16 vCPUs (AMD EPYC)."]}